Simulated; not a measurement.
{"formula": "ScFe3Ge2", "space_group": "P6_3/mmc", "property": "magnetic moments under pressure", "method": {"name": "r²SCAN, from cells of slightly less and more volume with the shape and atoms relaxed, at 0 K", "program": "dft", "known_error": "In our tests of r²SCAN on three strongly magnetic metals, the net moment's fall with pressure was within 12% of the measured one in two of them, but three times too small in YFe₂, and in 29 crystals whose d ln m/d ln V was 1 or more, another meta-GGA found no magnetic order in half, and typically differed by a factor of two in the rest."}, "notes": ["The remaining notes are on the crystal's structure and ground state.", "r²SCAN puts the magnetic metals Cr, Fe and Co too low in energy beside many of their compounds, so one that has been made can seem unstable, most of all where that element is among its competing phases.", "r²SCAN can give a metal moments that are too large, or that the real one lacks, and can choose the wrong order."], "caution": "The crystal's structure or ground state is in some doubt; see the notes after the results.", "values": {"log_moment_slope_with_log_volume": 0.95, "hydrostatic_bulk_modulus_GPa": 105}, "structure": {"cell": {"a": 3.993, "c": 12.822}, "sites": [["Sc", "2b", 0, 0, 0.25], ["Fe", "2a", 0, 0, 0], ["Fe", "4f", "1/3", "2/3", 0.072], ["Ge", "4f", "1/3", "2/3", 0.6217]], "relaxed_in": "r²SCAN", "starting_structure": "a calculated one from the Alexandria database"}, "ground_state": {"method": "r²SCAN", "program": "dft", "energy_above_hull_meV_per_atom": 42, "magnetic_order": "ferromagnetic", "kind_of_order_is_decided_in_this_method": false}, "notes_on_the_results": {"notes": ["With 2% less and more volume (steps of 0.02 in ln V), and the shape and atoms relaxed, in the same magnetic order, the pressure changes by +2.14 and −2.06 GPa, which is a bulk modulus of 105 GPa. Each 1% of volume changes a by 0.24% and c by 0.53%.", "The integral of the spin density's size, which is 1.36 μB per atom, changes by −2.03% when squeezed and by +1.79% when stretched, so d ln m/d ln V is 0.95. The net moment changes by −0.169 and +0.133 μB per formula unit.", "The remaining notes are on the crystal's structure and ground state.", "The magnetic order is undecided, since the lowest states are too close to rank with confidence."]}, "run_times": {"this_property": ["r²SCAN relaxation in a fixed cell, 5 runs (12 atoms, 588 k-points, spin-polarised): from 27 s (2 steps) to 44 s (4 steps) on 16 vCPUs (Intel Xeon), summing to 3.2 min."]}}